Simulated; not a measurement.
{"formula": "VW2MoCr", "space_group": "P2_1/m", "property": "magnetic moments under pressure", "method": {"name": "r²SCAN, from cells of slightly less and more volume with the shape and atoms relaxed, at 0 K", "program": "dft", "known_error": "In our tests of r²SCAN on three strongly magnetic metals, the net moment's fall with pressure was within 12% of the measured one in two of them, but three times too small in YFe₂, and in 29 crystals whose d ln m/d ln V was 1 or more, another meta-GGA found no magnetic order in half, and typically differed by a factor of two in the rest."}, "notes": ["The values leave out spin–orbit coupling.", "The remaining notes are on the crystal's structure and ground state.", "r²SCAN puts the magnetic metals Cr, Fe and Co too low in energy beside many of their compounds, so one that has been made can seem unstable, most of all where that element is among its competing phases.", "r²SCAN can give a metal moments that are too large, or that the real one lacks, and can choose the wrong order."], "caution": "The crystal's structure or ground state is in some doubt; see the notes after the results.", "values": {"log_moment_slope_with_log_volume": null, "hydrostatic_bulk_modulus_GPa": 239}, "structure": {"cell": {"a": 5.083, "b": 4.351, "c": 6.693, "beta": 101.7}, "sites": [["V", "2e", 0.0454, 0.25, 0.3548], ["W", "2e", 0.4546, 0.25, 0.1507], ["W", "2e", 0.854, 0.25, 0.9476], ["Mo", "2e", 0.6509, 0.25, 0.5499], ["Cr", "2e", 0.2483, 0.25, 0.748]], "relaxed_in": "r²SCAN", "starting_structure": "a calculated one from the Alexandria database"}, "ground_state": {"method": "r²SCAN", "program": "dft", "energy_above_hull_meV_per_atom": 108, "magnetic_order": "antiferromagnetic", "kind_of_order_is_decided_in_this_method": false}, "notes_on_the_results": {"notes": ["With 2% less and more volume (steps of 0.02 in ln V), and the shape and atoms relaxed, in the same magnetic order, the pressure changes by +5.31 and −4.26 GPa, which is a bulk modulus of 239 GPa. Each 1% of volume changes a by 0.34%, b by 0.31% and c by 0.35%, and the angles too.", "The moments are lost when squeezed, so no slope is given. From the squeezed cell to the stretched one, the integral of the spin density's size is 0.000, 0.243 and 0.476 μB per atom.", "The remaining notes are on the crystal's structure and ground state.", "The magnetic order is undecided, since the lowest states are too close to rank with confidence."]}, "run_times": {"this_property": ["r²SCAN relaxation in a fixed cell, 8 runs (20 atoms, 320 k-points, spin-polarised): from 73 s (1 step) to 6.2 min (5 steps) on 16 vCPUs (Intel Xeon), summing to 23 min."]}}